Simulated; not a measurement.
{"formula": "CaMg3GeN4", "space_group": "I4_1/a", "property": "band gap under pressure", "method": {"name": "r²SCAN, from cells of slightly less and more volume with the shape and atoms relaxed, at 0 K", "program": "dft", "known_error": "In our tests of r²SCAN on nine mostly stiff crystals without moments, the gap's dE/d ln V was on average 1.0 eV from the measured one and its dE/dP 7 meV per GPa, though a soft crystal's error per GPa can be many times that."}, "notes": ["The remaining notes are on the crystal's structure and ground state.", "The gap in r²SCAN is typically 20 to 30% too narrow, by our tests."], "values": {"gap_slope_with_pressure_meV_per_GPa": 44.0, "gap_slope_with_log_volume_eV": -5.09, "least_direct_gap_slope_with_log_volume_eV": -5.21, "hydrostatic_bulk_modulus_GPa": 116}, "structure": {"origin_choice": 2, "cell": {"a": 11.632, "c": 13.499}, "sites": [["Ca", "16f", 0.2309, 0.0108, 0.4041], ["Mg", "16f", 0.003, 0.1069, 0.3182], ["Mg", "16f", 0.0184, 0.089, 0.0604], ["Mg", "16f", 0.0276, 0.0923, 0.5611], ["Ge", "16f", 0.0348, 0.0749, 0.8056], ["N", "16f", 0.0535, 0.4047, 0.9205], ["N", "16f", 0.0622, 0.4264, 0.6943], ["N", "16f", 0.0858, 0.4214, 0.1842], ["N", "16f", 0.0923, 0.4211, 0.4486]], "relaxed_in": "r²SCAN", "starting_structure": "a guess, made by putting other elements into another crystal's structure, and relaxing or resizing it with learned potentials"}, "ground_state": {"method": "r²SCAN", "program": "dft", "energy_above_hull_meV_per_atom": 0, "band_gap_eV": 2.78, "magnetic_order": "none"}, "notes_on_the_results": {"notes": ["With 2% less and more volume (steps of 0.02 in ln V), and the shape and atoms relaxed, the pressure changes by +2.41 and −2.21 GPa, which is a bulk modulus of 116 GPa. Each 1% of volume changes a by 0.31% and c by 0.39%.", "The r²SCAN gap changes by +101 meV when squeezed and by −103 meV when stretched, so dE/d ln V is −5.09 eV and dE/dP is 44.0 meV per GPa.", "The least direct gap changes by +103 meV when squeezed and by −106 meV when stretched, so its dE/d ln V is −5.21 eV and its dE/dP is 45.1 meV per GPa."]}, "run_times": {"this_property": ["r²SCAN relaxation in a fixed cell, 5 runs (72 atoms, 4×4×4 k-mesh): from 46 s to 2.8 min (both of those: 5 steps) on 16 vCPUs, summing to 7.0 min.", "r²SCAN single point with band energies, 3 runs (72 atoms, 16 k-points, bands at 31 k-points): 41 to 81 s each on 16 vCPUs (Intel Xeon), summing to 2.8 min.", "Together these used 2.6 vCPU-hours."]}}